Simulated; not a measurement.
{"series": "added O (1/4 for each (1×1) cell), on bare fcc (110) faces of the class: metal", "what_changes": "the material, and with it the slab's cell and thickness", "about": "These values are gathered from the members' own records, and the series may have further members that aren't given here. A pair of members is compared in the methods that have both. The methods disagree on it if two put it in opposite orders, each by more than any stated margin, and it's otherwise too close to tell if one is within that margin. Signs are counted likewise. A percentage is null where the mean size is within the margin. Agreement between methods doesn't show that they're right.", "quantities": [{"quantity": "the mean energy of 1/2 O₂(g) → O(surface), in eV", "methods_and_checks": ["r²SCAN+rVV10, on the lowest structures that a search on learned potentials and DFT's relaxations found. A mean or a change counts from the starting surface. RPBE and rev-vdW-DF2 are single points on the r²SCAN+rVV10 structures and lattice, and of those only rev-vdW-DF2 has dispersion. The cell keeps the untreated lattice, so a modified layer can be strained. Energies have no zero-point, thermal or spin–orbit terms, and none is a barrier. Against measurements, r²SCAN+rVV10 overbound atoms on metals by a mean 12% of their bonds (28% for halogens), where RPBE erred by 5%, and its shifts of levels were off by 38%. Both missed our marks."], "members": [{"member": "bare Al(110), at 2.2 per nm²", "note": "The added atoms lie on the surface, and break none of its back bonds.", "r²SCAN+rVV10": -4.36, "RPBE": -3.67, "rev-vdW-DF2": -4.18}, {"member": "bare Cu(110), at 2.8 per nm²", "note": "Back bonds broken in the cell: 12. Added atoms that lie beneath a neighbour: 0. Atoms other than H, N, O, S and halogens that lie over 1.2 Å from the starting places that they best match: 2 Cu (up to 4.3 Å). New bonds among the surface's own atoms: 8 Cu–Cu.", "r²SCAN+rVV10": -2.03, "RPBE": -1.41, "rev-vdW-DF2": -1.82}], "agreement": {"margin": 0.03, "all methods": {"on_each_member's_sign": {"agree": 2, "disagree": 0}, "on_each_pair's_order": {"agree": 1, "disagree": 0}}, "RPBE against r²SCAN+rVV10": {"on_each_member's_sign": {"agree": 2, "disagree": 0}, "on_each_pair's_order": {"agree": 1, "disagree": 0}, "mean_difference": 0.655, "mean_absolute_difference_as_percent_of_the_mean_size": 20.5, "mean_absolute_difference_in_changes_between_members_as_percent_of_their_mean_size": 3.0}, "rev-vdW-DF2 against r²SCAN+rVV10": {"on_each_member's_sign": {"agree": 2, "disagree": 0}, "on_each_pair's_order": {"agree": 1, "disagree": 0}, "mean_difference": 0.195, "mean_absolute_difference_as_percent_of_the_mean_size": 6.1, "mean_absolute_difference_in_changes_between_members_as_percent_of_their_mean_size": 1.3}}}, {"quantity": "the change of the work function, in eV", "methods_and_checks": [{"for": ["bare Al(110), at 2.2 per nm²"], "about": "r²SCAN+rVV10, on the lowest structures that a search on learned potentials and DFT's relaxations found. A mean or a change counts from the starting surface. RPBE and rev-vdW-DF2 are single points on the r²SCAN+rVV10 structures and lattice, and of those only rev-vdW-DF2 has dispersion. The cell keeps the untreated lattice, so a modified layer can be strained. Energies have no zero-point, thermal or spin–orbit terms, and none is a barrier. Against measurements, r²SCAN+rVV10 overbound atoms on metals by a mean 12% of their bonds (28% for halogens), where RPBE erred by 5%, and its shifts of levels were off by 38%. Both missed our marks."}, {"for": ["bare Cu(110), at 2.8 per nm²"], "about": "r²SCAN+rVV10, on the lowest structures that a search on learned potentials and DFT's relaxations found. A mean or a change counts from the starting surface. RPBE and rev-vdW-DF2 are single points on the r²SCAN+rVV10 structures and lattice, and of those only rev-vdW-DF2 has dispersion. The cell keeps the untreated lattice, so a modified layer can be strained. Energies have no zero-point, thermal or spin–orbit terms, and none is a barrier. Against measurements, r²SCAN+rVV10 overbound atoms on metals by a mean 12% of their bonds (28% for halogens), where RPBE erred by 5%, and its shifts of levels were off by 38%. Both missed our marks. A rebuilt layer's shift of levels depends on the structure that its search ended in, which all the methods share. In 76 such layers a second search moved it by a mean 22% (0.24 eV) in r²SCAN+rVV10, and by up to 2 eV, with a change of sign. It moved 78 plain overlayers' shifts by a mean 4%, and seven of those by 0.05 to 0.5 eV."}], "members": [{"member": "bare Al(110), at 2.2 per nm²", "r²SCAN+rVV10": -0.1, "RPBE": -0.11, "rev-vdW-DF2": -0.08}, {"member": "bare Cu(110), at 2.8 per nm²", "r²SCAN+rVV10": 0.0, "RPBE": -0.01, "rev-vdW-DF2": 0.02}], "agreement": {"margin": 0.03, "all methods": {"on_each_member's_sign": {"agree": 1, "disagree": 0, "too_close_to_tell": 1}, "on_each_pair's_order": {"agree": 1, "disagree": 0}}, "RPBE against r²SCAN+rVV10": {"on_each_member's_sign": {"agree": 1, "disagree": 0, "too_close_to_tell": 1}, "on_each_pair's_order": {"agree": 1, "disagree": 0}, "mean_difference": -0.01, "mean_absolute_difference_as_percent_of_the_mean_size": 20.0, "mean_absolute_difference_in_changes_between_members_as_percent_of_their_mean_size": 0.0}, "rev-vdW-DF2 against r²SCAN+rVV10": {"on_each_member's_sign": {"agree": 1, "disagree": 0, "too_close_to_tell": 1}, "on_each_pair's_order": {"agree": 1, "disagree": 0}, "mean_difference": 0.02, "mean_absolute_difference_as_percent_of_the_mean_size": 40.0, "mean_absolute_difference_in_changes_between_members_as_percent_of_their_mean_size": 0.0}}}]}